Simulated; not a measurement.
{"reaction": "[Ni(H₃SiO₄)(H₂O)₅]⁺ + H₃SiO₄⁻ ⇌ [Ni(H₃SiO₄)₂(H₂O)₄] + H₂O", "what": "Binding of H₃SiO₄⁻, to give Ni(II) with 2 × silicate, at a net charge of 0", "ligand": {"name": "silicate", "as_a_neutral_molecule": "H₄SiO₄", "SMILES_without_its_movable_protons,_and_with_its_donors_numbered": "[O-:1][Si]([O-:2])([O-:3])[O-:4]"}, "about": "An equilibrium in water at 25 °C and infinite dilution, of the sort that decides what wet etches, cleans and polishes dissolve and keep in solution. A complex here has one central atom, and is given in its lowest form found, with whatever number of bound waters that has. Ions and ligands are crossed to fill series, so many of these species would really precipitate, polymerise or react further, or form too slowly to be seen, and none of that is considered.", "series": ["Binding of H₃SiO₄⁻, to give M(II) with 2 × silicate, at a net charge of 0", "Binding of L, with a charge of −1, to give Ni(II) with 2 × L, at a net charge of 0", "Binding of H₃SiO₄⁻, to give Ni(II) with n × silicate, at a net charge of +2 − n"], "method": {"solvent": "There are two models of the water, both inside a continuum. The fuller one gives each solute 12 explicit outer waters, beyond any that are bound to its centre. The other has no outer waters. The continuum has no hydrogen bonds, and hydrates small or highly charged ions too weakly, so without outer waters a reaction that neutralises charge is often too favourable by many powers of ten.", "structures": "The learned potential OrbMol-v2, with a cheap continuum and corrections from DFT, searched the number of bound waters, the donors, the protons' places, the shape and the conformation. The lowest forms were then relaxed in B3LYP-D4 by PySCF, in C-PCM water with SMD's radii, with def2-SVP on H to F, def2-TZVP on heavier atoms (less the main groups' f functions), and diffuse functions on N, chalcogens and halogens. They were ranked by their free energy in ωB97M-V, the main method, less 8 kJ/mol for each bound water, which is our estimate of its gain from outer waters. The lowest was given outer waters, as were any close second and any likely form with one or two more bound waters, which may last only among outer ones. The lowest of those was then taken, by that method and the potential's vibrations, or by DFT's own where those were in doubt. It's used in every method. The model with no outer waters uses the form from which that cluster was begun, which needn't be its own lowest. Except under its clusters, a species is described below as it is with no outer waters.", "outer_waters": "The learned potential searched about 250 arrangements of the outer waters on that form, and B3LYP-D4 relaxed the whole of the likeliest cluster in which the solute keeps its protons and ligands. Its vibrations are from one-sided differences of DFT's forces, less the potential's estimate of their anharmonic error. A solute X has the chemical potential of X(H₂O)₁₂, less that of (H₂O)₁₂ at a twelfth of the liquid's concentration. One minimum so stands for the liquid's many arrangements. Bound waters may come off as it relaxes, which leaves more than 12 outer ones, and those further ones are subtracted at water's own chemical potential. The solute's conformation isn't searched again among the waters, so it may keep an inner hydrogen bond that they would really open. A free ligand, or an ion with only water's ligands, usually has the mean of two or three independent searches. Any CCSD(T) value with outer waters is ωB97M-V's, plus what CCSD(T) changes in the reaction without them, in which each proton is for this counted as H₃O⁺ less H₂O. There is none if a species has another form among the waters.", "free_energies": "All methods share the terms for nuclear motion: a rigid rotor with B3LYP-D4's unscaled harmonic vibrations, from differences of its forces, with Grimme's free-rotor entropy for modes under about 100 cm⁻¹. Small imaginary wavenumbers, which waters' nearly free turns often give, count as real. The terms include the spin's multiplicity and the symmetry number, which for a complex and its clusters is that of its donors on the nearest ideal polyhedron, halved if it's chiral and its ligand isn't. A linear complex has the whole molecule's, if that is larger. Other forms, conformers and orbital degeneracy aren't counted. Solutes are at 1 mol/L, and water is the pure liquid.", "energies": "Final energies are single points by PySCF, in the def2-TZVPD basis with density fitting, in SMD's continuum of water at 25 °C, with SMD18's radii for Br and I and at least 2 Å for each metal. Elements past Kr have def2's scalar-relativistic core potentials, and there is no other relativity, no spin–orbit coupling and no counterpoise correction. The second continuum is C-PCM, with 1.2 times the van der Waals radii (1.32 Å for H, and at least 2.4 Å for metals) and no surface tensions. The values in a vacuum are on the same structures. There most ions with two or more negative charges don't bind their last electrons, which only the basis holds in. Open shells are unrestricted. Several fillings of the centre's open shell were tried where its levels lie close.", "water": "With outer waters, a water molecule's chemical potential is the step from (H₂O)₁₂ to (H₂O)₁₃, by the means of about 16 searches of each. Without them, it's that of one molecule in the continuum, at 55.34 mol/L.", "properties": "Charges, spins and Wiberg's bond orders are of ωB97M-V's orbitals in SMD, in intrinsic atomic orbitals that are built on the free atoms' Hartree–Fock orbitals. The frontier levels are that calculation's too, where the lowest empty one is often a diffuse state, and the dipole is about the centre of mass.", "tests": "Of 464 species that were searched again with twice the starts, 13 came out over 14 kJ/mol lower with outer waters, which is 2.5 powers of ten in a constant, and 13 as much higher. The largest fall was 25 kJ/mol. Of 925 searches of outer waters on ions that had several, 1 ended over 25 kJ/mol above their middle one, or the lower of two. Such a stray is left out, but wouldn't be noticed in a complex with a ligand, which nearly always has only one. In 189 reactions with no outer waters, ωB97M-V/def2-QZVPPD was 2.9 kJ/mol from the main method on average (4.2% of their free energies' mean size). In 189 reactions with no outer waters, ωB97M-V by Psi4 was 0.9 kJ/mol from the main method on average (1.3% of their free energies' mean size).", "runs": "The runs below include those on rival forms, whose warnings needn't apply to the forms that are used."}, "results": [{"model": "with 12 outer waters", "equation": "[Ni(H₃SiO₄)(H₂O)₅]⁺ + H₃SiO₄⁻ ⇌ [Ni(H₃SiO₄)₂(H₂O)₄] + H₂O", "known_error": "Against 553 binding constants that were measured, or follow from measured constants, ωB97M-V's values with 12 outer waters were 2.5 powers of ten off on average (50% of their mean size), with a mean error of +1.8. The other methods' average misses were: PBE0-D3(BJ) 3.3, r²SCAN-D4 2.9, CCSD(T) 2.5 (on 131). Between like-charged cases that differ only in the ion or the ligand, the 2741 changes were off by 67% of their measured mean size, and 92% of the 1754 of a power of ten or more had the right sign. Within one oxidation state, the 2708 changes were off by 67% of their measured mean size, and 92% of the 1736 of a power of ten or more had the right sign. The check of ωB97M-V, whose marks were 2 powers of ten, 50% and 85%, was missed. For the 270 with a ligand that we class, like this one, as binding by one donor, the mean error was +0.3, with a standard deviation of 1.9. For the 47 with this case's charges, the mean error was +0.0, with a standard deviation of 2.1. For the 43 with this ion, the mean error was +3.4, with a standard deviation of 2.5. For the 5 with this ligand, the mean error was −0.6, with a standard deviation of 1.7.", "scatter": "Independent searches of one solute's outer waters scatter by about 6 kJ/mol, which here is a standard deviation of about 1.5 in the value.", "log₁₀ K of binding": {"ωB97M-V": 0.6, "PBE0-D3(BJ)": 0.9, "r²SCAN-D4": 0.4}, "agreement": "The 3 methods agree in sign, and span 0.5. They share the structures and the model of the water, whose errors aren't in that spread."}, {"model": "with no outer waters", "equation": "[Ni(H₃SiO₄)(H₂O)₅]⁺ + H₃SiO₄⁻ ⇌ [Ni(H₃SiO₄)₂(H₂O)₄] + H₂O", "known_error": "Against 553 binding constants that were measured, or follow from measured constants, ωB97M-V's values with no outer waters were 9.3 powers of ten off on average (185% of their mean size), with a mean error of +9.3. The other methods' average misses were: PBE0-D3(BJ) 10.0, r²SCAN-D4 10.1, LC-ωPBE-D3(BJ) 10.4, CCSD(T) 9.1 (on 188). Between like-charged cases that differ only in the ion or the ligand, the 2741 changes were off by 121% of their measured mean size, and 93% of the 1754 of a power of ten or more had the right sign. Within one oxidation state, the 2708 changes were off by 120% of their measured mean size, and 93% of the 1736 of a power of ten or more had the right sign. The check of ωB97M-V, whose marks were 2 powers of ten, 50% and 85%, was missed. For the 270 with a ligand that we class, like this one, as binding by one donor, the mean error was +6.9, with a standard deviation of 5.1. For the 47 with this case's charges, the mean error was +7.4, with a standard deviation of 4.2. For the 43 with this ion, the mean error was +9.3, with a standard deviation of 5.4. For the 5 with this ligand, the mean error was +8.7, with a standard deviation of 4.0.", "log₁₀ K of binding": {"ωB97M-V": 6.7, "PBE0-D3(BJ)": 7.7, "r²SCAN-D4": 8.2, "LC-ωPBE-D3(BJ)": 7.7}, "agreement": "The 4 methods agree in sign, and span 1.5, or 22% of ωB97M-V's value. They share the structures and the model of the water, whose errors aren't in that spread.", "in_another_continuum": {"ωB97M-V in C-PCM": 10.6}}], "free_energy's_parts_kJ_per_mol": {"ωB97M-V energy in a vacuum": -455.7, "ωB97M-V SMD solvation": 385.7, "B3LYP-D4 nuclear motion, with spin and symmetry": 32.1, "total with no outer waters": -38.0, "ωB97M-V change to the model with outer waters": 34.5, "total with 12 outer waters": -3.5}, "species": [{"species": "[Ni(H₃SiO₄)(H₂O)₅]⁺", "spin": "triplet", "spins_tried": ["triplet"], "ωB97M-V_⟨S²⟩": 2.003, "coordination_number": 6, "shape": "octahedral", "opposite_each_other": ["H₂O and H₂O", "H₂O and H₂O", "H₂O and O of H₃SiO₄"], "bonds_to_the_centre": [{"donor": "O of H₃SiO₄", "B3LYP-D4_lengths_Å": [2.005], "ωB97M-V_bond_orders": [0.23]}, {"donor": "H₂O", "B3LYP-D4_lengths_Å": [2.108, 2.113, 2.113, 2.117, 2.117], "ωB97M-V_bond_orders": [0.15, 0.16, 0.15, 0.15, 0.16]}], "ωB97M-V_charges_e": {"Ni": 1.4, "H₃SiO₄": -0.74, "H₂O, on average": 0.07}, "ωB97M-V_spin_on_the_centre": 1.78, "the_ligands'_movable_protons_are_on": {"O": 3}, "most_positive_proton": {"on": "O", "ωB97M-V_charge_e": 0.433, "B3LYP-D4_bond_length_Å": 0.971}, "ωB97M-V_levels_eV": {"highest filled": -10.154, "lowest empty": 0.404}, "ωB97M-V_dipole_D": 12.05, "ωB97M-V_SMD_solvation_energy_kJ_per_mol": -352.5, "B3LYP-D4_zero_point_energy_kJ_per_mol": 450.8, "symmetry_number": 4, "searched": {"relaxations by the learned potential": 660, "constitutions ranked by DFT": 44, "forms that DFT began to relax": 10}, "its_clusters_with_outer_waters": [{"hydrogen_bonds_given_to_the_outer_waters": 11, "hydrogen_bonds_taken_from_them": 5, "ωB97M-V_charge_on_them_e": 0.38, "B3LYP-D4_bonds_to_the_centre_Å": {"O of H₃SiO₄": [2.066], "H₂O": [2.103, 2.112, 2.114, 2.121, 2.137]}, "ωB97M-V_chemical_potential_less_that_with_no_outer_waters_kJ_per_mol": -20.9}]}, {"species": "H₃SiO₄⁻", "spin": "singlet", "the_ligands'_movable_protons_are_on": {"O": 3}, "most_positive_proton": {"on": "O", "ωB97M-V_charge_e": 0.409, "B3LYP-D4_bond_length_Å": 0.968}, "ωB97M-V_most_negative_donor's_charge_e": -1.24, "ωB97M-V_levels_eV": {"highest filled": -9.673, "lowest empty": 0.75}, "ωB97M-V_dipole_D": 2.56, "ωB97M-V_SMD_solvation_energy_kJ_per_mol": -328.1, "B3LYP-D4_zero_point_energy_kJ_per_mol": 118.1, "symmetry_number": 3, "searched": {"relaxations by the learned potential": 176, "constitutions ranked by DFT": 1, "forms that DFT began to relax": 5}, "its_clusters_with_outer_waters": [{"hydrogen_bonds_given_to_the_outer_waters": 3, "hydrogen_bonds_taken_from_them": 6, "ωB97M-V_charge_on_them_e": -0.26, "ωB97M-V_chemical_potential_less_that_with_no_outer_waters_kJ_per_mol": -28.3}, {"hydrogen_bonds_given_to_the_outer_waters": 3, "hydrogen_bonds_taken_from_them": 6, "ωB97M-V_charge_on_them_e": -0.26, "ωB97M-V_chemical_potential_less_that_with_no_outer_waters_kJ_per_mol": -24.0}, {"hydrogen_bonds_given_to_the_outer_waters": 3, "hydrogen_bonds_taken_from_them": 6, "ωB97M-V_charge_on_them_e": -0.25, "ωB97M-V_chemical_potential_less_that_with_no_outer_waters_kJ_per_mol": -29.5}]}, {"species": "[Ni(H₃SiO₄)₂(H₂O)₄]", "spin": "triplet", "spins_tried": ["triplet"], "ωB97M-V_⟨S²⟩": 2.003, "coordination_number": 6, "shape": "octahedral", "opposite_each_other": ["H₂O and H₂O", "H₂O and O of H₃SiO₄", "H₂O and OH of H₃SiO₄"], "bonds_to_the_centre": [{"donor": "O of H₃SiO₄", "B3LYP-D4_lengths_Å": [2.031], "ωB97M-V_bond_orders": [0.21]}, {"donor": "OH of H₃SiO₄", "B3LYP-D4_lengths_Å": [2.133], "ωB97M-V_bond_orders": [0.14]}, {"donor": "H₂O", "B3LYP-D4_lengths_Å": [2.093, 2.103, 2.107, 2.115], "ωB97M-V_bond_orders": [0.17, 0.17, 0.15, 0.15]}], "ωB97M-V_charges_e": {"Ni": 1.4, "H₃SiO₄, on average": -0.8, "H₂O, on average": 0.05}, "ωB97M-V_spin_on_the_centre": 1.78, "the_ligands'_movable_protons_are_on": {"O, bound to the centre": 1, "O": 5}, "most_positive_proton": {"on": "O", "ωB97M-V_charge_e": 0.432, "B3LYP-D4_bond_length_Å": 0.971}, "ωB97M-V_levels_eV": {"highest filled": -10.137, "lowest empty": 0.452}, "ωB97M-V_dipole_D": 22.4, "ωB97M-V_SMD_solvation_energy_kJ_per_mol": -264.2, "B3LYP-D4_zero_point_energy_kJ_per_mol": 516.1, "symmetry_number": 1, "searched": {"relaxations by the learned potential": 924, "constitutions ranked by DFT": 83, "forms that DFT began to relax": 12}, "other_forms": [{"form": "[Ni(H₃SiO₄)₂(H₂O)₃]", "spin": "triplet", "shape": "octahedral", "donors": {"O of H₃SiO₄": 2, "OH of H₃SiO₄": 1, "H₂O": 3}, "the_ligands'_movable_protons_are_on": {"O, bound to the centre": 1, "O": 5}, "free_energy_above_it_with_no_outer_waters_kJ_per_mol": {"ωB97M-V": 5.0, "PBE0-D3(BJ)": 10.1, "r²SCAN-D4": 13.6, "LC-ωPBE-D3(BJ)": 5.6}}, {"form": "[Ni(H₃SiO₄)₂(H₂O)₃]", "spin": "triplet", "shape": "square pyramidal", "donors": {"O of H₃SiO₄": 2, "H₂O": 3}, "the_ligands'_movable_protons_are_on": {"O": 6}, "free_energy_above_it_with_no_outer_waters_kJ_per_mol": {"ωB97M-V": 12.6, "PBE0-D3(BJ)": 10.7, "r²SCAN-D4": 19.5, "LC-ωPBE-D3(BJ)": 9.7}}], "B3LYP-D4_harmonic_wavenumbers_cm⁻¹": "40 65 78 88 102 115 123 124 127 136 141 144 165 172 175 188 199 218 220 233 239 263 279 296 309 326 331 334 336 343 366 378 399 410 418 423 445 452 470 475 513 559 576 588 660 736 744 782 805 812 815 829 831 861 892 910 915 960 1000 1016 1041 1118 1203 1580 1585 1602 1620 2809 3050 3366 3390 3744 3750 3784 3797 3804 3814 3817 3818 3820 3824", "B3LYP-D4_atoms_Å": "Ni 0.000 0.000 0.000; O -0.474 -1.859 0.931; Si 0.834 -2.677 1.641; O 1.754 -3.214 0.384; O 1.508 -1.639 2.630; O 0.275 -4.078 2.306; O 1.858 -0.650 -0.500; Si 3.223 -0.014 0.019; O 4.560 -0.417 -0.867; O 3.630 -0.474 1.539; O 3.024 1.644 -0.062; O -0.643 -0.739 -1.865; O 0.441 0.616 1.952; O 0.437 1.910 -0.764; O -2.008 0.574 0.332; H -2.127 0.916 1.233; H 1.071 1.349 2.021; H 1.389 2.053 -0.541; H 2.886 -0.940 2.029; H 0.150 -0.990 -2.367; H -1.065 -2.386 0.371; H 1.939 -2.424 -0.185; H -1.102 -0.090 -2.422; H 3.730 2.231 0.246; H 4.579 -0.131 -1.792; H -0.126 -4.023 3.185; H -0.050 2.616 -0.310; H -2.325 1.284 -0.250; H 0.888 -0.199 2.365", "its_clusters_with_outer_waters": [{"hydrogen_bonds_given_to_the_outer_waters": 10, "hydrogen_bonds_taken_from_them": 9, "ωB97M-V_charge_on_them_e": 0.14, "B3LYP-D4_bonds_to_the_centre_Å": {"O of H₃SiO₄": [2.062], "OH of H₃SiO₄": [2.119], "H₂O": [2.099, 2.101, 2.137, 2.159]}, "ωB97M-V_chemical_potential_less_that_with_no_outer_waters_kJ_per_mol": -22.7}], "the_first_cluster's_B3LYP-D4_atoms_Å": "Ni 0.000 0.000 0.000; O -0.262 -1.956 0.773; Si 1.048 -2.758 1.439; O 2.037 -3.149 0.172; O 1.684 -1.759 2.511; O 0.577 -4.211 2.024; O 1.958 -0.381 -0.521; Si 3.385 0.055 0.044; O 4.632 -0.640 -0.796; O 3.659 -0.386 1.602; O 3.555 1.706 -0.062; O -0.682 -0.649 -1.918; O 0.454 0.519 1.982; O -0.007 1.983 -0.693; O -2.099 0.311 0.401; H -2.178 0.899 1.198; H 1.059 1.295 2.076; H 0.777 2.280 -1.226; H 2.929 -0.965 2.017; H 0.087 -0.674 -2.544; H -0.834 -2.474 0.142; H 2.152 -2.360 -0.397; H -1.308 0.020 -2.267; H 4.404 2.101 0.281; H 4.684 -0.457 -1.746; H 0.219 -4.240 2.950; H -0.136 2.662 0.014; H -2.469 0.822 -0.349; H 0.937 -0.286 2.335; O -3.811 -1.878 0.460; H -4.651 -1.591 0.071; H -3.255 -1.064 0.498; O 2.142 2.862 -2.057; H 2.304 2.381 -2.883; H 2.783 2.484 -1.407; O -1.845 -3.054 -1.080; H -2.669 -2.737 -0.643; H -1.548 -2.288 -1.616; O 1.720 -0.726 -3.129; H 1.933 -0.570 -2.163; H 1.950 0.102 -3.578; O 1.201 -1.981 5.088; H 0.704 -1.191 5.348; H 1.399 -1.860 4.109; O 5.673 2.768 1.193; H 5.372 2.406 2.060; H 6.529 2.346 1.022; O -1.898 1.813 2.654; H -1.542 2.646 2.277; H -1.087 1.265 2.727; O -0.340 3.763 1.361; H 0.545 3.599 1.759; H -0.387 4.715 1.187; O -0.293 -4.205 4.597; H 0.174 -3.379 4.888; H -1.238 -4.002 4.667; O 2.077 2.732 2.083; H 2.538 2.536 1.238; H 2.756 2.537 2.761; O -2.330 1.586 -2.075; H -1.520 2.034 -1.743; H -2.800 2.225 -2.631; O 4.340 1.621 3.312; H 4.663 1.320 4.174; H 4.121 0.805 2.793"}], "run_times": ["a search by a learned potential (OrbMol-v2, with a cheap continuum), with single points by B3LYP-D4 in C-PCM water in PySCF, 2 runs (24 to 29 atoms): 255 to 622 s each on 16 vCPUs (Intel Xeon).", "relaxation of the likeliest forms by B3LYP-D4 in C-PCM water, in PySCF, 4 runs (24 to 29 atoms): 278 to 2,395 s each on 16 vCPUs (AMD EPYC, Intel Xeon).", "a search by a learned potential (OrbMol-v2, with a cheap continuum), with single points and forces by B3LYP-D4 in C-PCM water in PySCF, 4 runs (24 to 29 atoms): 423 to 1,873 s each on 16 vCPUs (AMD EPYC, Intel Xeon).", "relaxation of the likeliest forms by B3LYP-D4 in C-PCM water, in PySCF (21 atoms): 211 s on 8 vCPUs (AMD EPYC).", "a search by a learned potential (OrbMol-v2, with a cheap continuum), with single points by B3LYP-D4 in C-PCM water in PySCF, 2 runs (3 to 8 atoms): 18 to 67 s each on 8 vCPUs (AMD EPYC).", "relaxation of the likeliest forms by B3LYP-D4 in C-PCM water, in PySCF, 2 runs (3 to 8 atoms): 17 to 177 s each on 4 vCPUs (AMD EPYC).", "vibrations by B3LYP-D4 in C-PCM water, in PySCF, 2 runs (3 to 8 atoms): 5 to 91 s each on 4 vCPUs (AMD EPYC).", "def2-TZVPD single points in PySCF, in four functionals in SMD water, and in ωB97M-V also in C-PCM and a vacuum, 10 runs (3 to 24 atoms): 11 to 1,455 s each on 4 vCPUs (AMD EPYC).", "vibrations by B3LYP-D4 in C-PCM water, in PySCF (24 atoms): 1,157 s on 16 vCPUs (AMD EPYC).", "a search of outer waters by a learned potential (OrbMol-v2, with a cheap continuum), 5 runs (44 to 65 atoms): 609 to 988 s each on 32 vCPUs (AMD EPYC, Intel Xeon).", "relaxation with outer waters by B3LYP-D4 in C-PCM water, in PySCF, 2 runs (60 to 65 atoms): 1,174 to 1,839 s each on 32 vCPUs (AMD EPYC, Intel Xeon).", "vibrations with outer waters by B3LYP-D4 in C-PCM water, in PySCF, 15 runs (44 to 65 atoms): 1,371 to 3,991 s each on 32 vCPUs (AMD EPYC, Intel Xeon).", "def2-TZVPD single points in PySCF, in three functionals in SMD water, 2 runs (60 to 65 atoms): 1,218 to 1,980 s each on 32 vCPUs (AMD EPYC, Intel Xeon).", "relaxation with outer waters by B3LYP-D4 in C-PCM water, in PySCF, 3 runs (44 atoms): 348 to 768 s each on 16 vCPUs (AMD EPYC, Intel Xeon).", "def2-TZVPD single points in PySCF, in three functionals in SMD water, 3 runs (44 atoms): 546 to 598 s each on 16 vCPUs (AMD EPYC, Intel Xeon).", "def2-TZVPD single points in PySCF, in four functionals in SMD water, and in ωB97M-V also in C-PCM and a vacuum, 4 runs (26 to 29 atoms): 1,070 to 1,580 s each on 8 vCPUs (AMD EPYC, Intel Xeon).", "vibrations by B3LYP-D4 in C-PCM water, in PySCF, 3 runs (26 to 29 atoms): 1,278 to 1,591 s each on 32 vCPUs (AMD EPYC)."]}